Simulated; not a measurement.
{"formula": "HfSnSi2O7", "space_group": "C2", "property": "electric field gradients and quadrupole couplings", "method": {"name": "r²SCAN", "program": "dft", "known_error": "In our tests on 74 crystals, 83 quadrupole couplings of various elements lay typically 10% from the measured ones, and within 25% four times in five, though small ones can be far off."}, "notes": ["The gradients are for atoms at rest. Vzz is the tensor's principal value of largest size. A coupling is the size of eQVzz/h, for the isotope's tabulated quadrupole moment Q (Stone, IAEA, INDC(NDS)-0833, 2021). A site's number counts its element's sites in the structure's order.", "Spin–orbit coupling is left out, which can move the gradients at and beside Hf and Sn. In our tests it moved some heavy elements' by next to nothing, and Bi's in Bi₂Se₃ by over half.", "The remaining notes are on the crystal's structure and ground state.", "The gap in r²SCAN is typically 20 to 30% too narrow, by our tests."], "caution": "Some of these results are doubtful; see the notes after them.", "structure": {"cell": {"a": 7.013, "b": 8.667, "c": 4.661, "beta": 100.49}, "sites": [["Hf", "2a", 0, 0, 0], ["Sn", "2a", 0, 0.3931, 0], ["Si", "4c", 0.2111, 0.6812, 0.428], ["O", "2b", 0, 0.6268, 0.5], ["O", "4c", 0.1373, 0.1926, 0.2632], ["O", "4c", 0.1808, 0.8404, 0.2381], ["O", "4c", 0.2081, 0.0447, 0.7575]], "relaxed_in": "r²SCAN", "starting_structure": "a calculated one from the Open Quantum Materials Database"}, "values": {"sites": {"Hf": {"Vzz_1e21_V_per_m2": -17.5, "asymmetry": 0.47, "isotope": "177Hf", "quadrupole_coupling_size_MHz": 1425, "highest_NQR_line_MHz": 298}, "Sn": {"Vzz_1e21_V_per_m2": 14.9, "asymmetry": 0.53}, "Si": {"Vzz_1e21_V_per_m2": 1.82, "asymmetry": 0.5}, "O1": {"Vzz_1e21_V_per_m2": 8.83, "asymmetry": 0.23, "Vzz_axis": "at 17° to its shortest bond (to Si)", "isotope": "17O", "quadrupole_coupling_size_MHz": 5.46, "highest_NQR_line_MHz": 1.62}, "O2": {"Vzz_1e21_V_per_m2": -6.37, "asymmetry": 0.92, "Vzz_axis": "at 88° to its shortest bond (to Si)", "isotope": "17O", "quadrupole_coupling_size_MHz": 3.94, "highest_NQR_line_MHz": 1.06}, "O3": {"Vzz_1e21_V_per_m2": 5.48, "asymmetry": 0.59, "Vzz_axis": "towards a neighbouring Si", "isotope": "17O", "quadrupole_coupling_size_MHz": 3.39, "highest_NQR_line_MHz": 0.96}, "O4": {"Vzz_1e21_V_per_m2": 5.56, "asymmetry": 0.32, "Vzz_axis": "towards a neighbouring Si", "isotope": "17O", "quadrupole_coupling_size_MHz": 3.44, "highest_NQR_line_MHz": 1.01}}}, "ground_state": {"method": "r²SCAN", "program": "dft", "energy_above_hull_meV_per_atom": 97, "magnetic_order": "none"}, "notes_on_the_results": {"notes": ["By Löwdin's projections, O1's p orbital along the axis of Vzz holds 1.59 electrons, and the two across it 1.81 each on average; O2's p orbital along the axis of Vzz holds 1.81 electrons, and the two across it 1.66 each on average; O4's p orbital along the axis of Vzz holds 1.62 electrons, and the two across it 1.74 each on average. These counts move charge from anions to cations, so they compare only between sites with like neighbours, and to about 0.03 electron. In our tests such counts followed large changes of a gradient, but not always those of about 10%.", "Where the asymmetry is near 1, Vzz's sign and axis say little."]}, "run_times": {"this_property": ["r²SCAN single point with electric field gradients (11 atoms, 288 k-points): 28 s on 4 vCPUs (AMD EPYC).", "r²SCAN single point (11 atoms, 288 k-points): 27 s on 4 vCPUs (AMD EPYC).", "Together these used 3.7 vCPU-minutes."]}}